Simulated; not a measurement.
{"formula": "Cu2AuInS4", "space_group": "I-42m", "property": "optical response and colour of a metal", "method": {"name": "r²SCAN", "program": "dft", "known_error": "In our tests on 21 metals, its reflectance near 633 nm missed the measured one by 4 percentage points in the median, but by 19 to 28 in copper, TiN and AuAl₂, and in an earlier test by 38 in VN."}, "notes": ["The spectrum is that of independent particles, without local fields or spin–orbit coupling. The free electrons' damping isn't calculated, but taken as 0.1 eV. The transitions between bands are smeared by 0.1 eV, and their lifetimes, which would smooth peaks and dips, are left out.", "A reflectance is a flat surface's at normal incidence, and the colour is that of its mirror reflection in daylight. They and ε are means over polarisations. The film is free-standing and has that mean ε, and the sunlight is AM1.5G. The sphere is far smaller than the wavelength, and a value for a range is a mean over photon energy. The dip is the lowest clear local minimum from 390 to 750 nm, and its place is only rough.", "r²SCAN puts the filled d bands of Cu too high, so any transitions from them begin too low, in a true metal by some tenths of an eV.", "The lowest plasmon is taken as the first energy at which ε₁ rises through zero with an ε₂ under 2, or under 5 if that zero is sharp. The strongest peak of energy loss can lie far higher."], "structure": {"cell": {"a": 5.425, "c": 11.074}, "sites": [["Cu", "4d", 0, 0.5, 0.25], ["Au", "2a", 0, 0, 0], ["In", "2b", 0, 0, 0.5], ["S", "8i", 0.2464, 0.2464, 0.1402]], "relaxed_in": "r²SCAN", "starting_structure": "a calculated one from the Alexandria database"}, "values": {"unscreened_plasma_energy_of_free_electrons_eV": 3.34, "least_unscreened_plasma_energy_over_polarisations_eV": 3.09, "polarisation_of_plasmon_and_onset": "along c", "lowest_plasmon_eV": 1.86, "interband_onset_eV": null, "width_of_clear_window_above_plasmon_eV": 0.63, "reflectance_percent": {"450 nm": 18, "550 nm": 8, "633 nm": 3, "650 nm": 8}, "permittivity_at_633_nm": {"ε1": 0.85, "ε2": 0.72}, "dip_in_reflectance": {"wavelength_nm": 620, "reflectance_percent": 2}, "interband_ε2": {"0.5 eV": 39, "0.75 eV": 20, "1 eV": 8.1, "1.25 eV": 3.2, "1.5 eV": 1.3, "2 eV": 0.54, "3 eV": 2.8, "5 eV": 5.6}, "colour_CIELAB": {"L*": 34, "a*": -5, "b*": -25, "C*": 26}, "sunlight_absorbed_by_an_opaque_piece_percent": 55, "daylight_through_a_10_nm_film_percent": 91, "width_of_hyperbolic_range_eV": 0.0, "absorption_of_a_small_sphere_in_water_um2_per_um3": {"400 to 700 nm": 8.0, "700 to 1350 nm": 32}, "mean_interband_ε2_from_800_to_2500_nm": 13}, "ground_state": {"method": "r²SCAN", "program": "dft", "energy_above_hull_meV_per_atom": 94, "magnetic_order": "none"}, "notes_on_the_results": {"notes": ["The free electrons' plasma energy is 3.34 eV (3.1 across c and 3.8 along c). The plasmon is given for light polarised along c, where the crystal conducts best. With the transitions between bands, the lowest plasmon lies at 1.86 eV, where that polarisation's ε₁ rises through zero and ε₂, with the free electrons' part, is 0.81.", "Up to 8 eV, the mean ε₂ of the transitions between bands has a local peak of 8.3 at 5.4 eV. For light polarised along c, the ε₂ of the transitions between bands is already over 1 at 0.3 eV, the lowest energy that is looked at, so no onset is given. But it falls under 1 higher up. Counting only energies below 5 eV, it stays there longest from 1.53 eV, and that stretch ends at 2.49 eV. It stays under 1 from the plasmon up to 2.49 eV, which is a clear window of 0.63 eV.", "Between 0.5 and 5 eV, a small sphere of it in water absorbs with its most prominent peak at 1.54 eV, where its cross-section for each volume is 108 μm² per μm³ and ε is −3.5 + 1.4i for the polarisation that absorbs most. The sphere's plasmon needs ε₁ near −3.5 and a small ε₂.", "From 7.68 eV to 8 eV, the highest that is looked at, ε₁ is negative for one polarisation and positive for another. But to count as hyperbolic it has to be larger in size than ε₂ in both, and no such range is 0.05 eV wide. Within that stretch it comes nearest at 7.80 eV, where ε is 1.1 + 5.5i across c and −0.60 + 6.0i along c."]}, "run_times": {"this_property": ["r²SCAN single point with independent-particle optics (8 atoms, 392 k-points, 196-point k-mesh for the optics, 96 bands, k·p interpolation between the k-points): 56 s on 4 vCPUs (AMD EPYC)."]}}